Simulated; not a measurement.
{"formula": "BaMoO4", "space_group": "I4_1/a", "property": "point defect", "of": {"defect": "F on O's site"}, "method": {"name": "HSE06 supercell at one k-point, with the atoms held where r²SCAN left them after a search in PBEsol, and corrected for its size, with a higher spin's energy counted from its closed shell's by a second code", "program": "VASP 6.6.1, with our DFT code for the band gap and the permittivities, our DFT code for the energy of a higher spin against its closed shell, and pydefect 0.10.1 for the correction", "known_error": "Twenty donors' levels were 0.13 eV from measured ones on average, but the eight deeper than 0.1 eV were 0.3 off and the worst 1.2. None of those checks against measurement had a state whose energy was counted from its closed shell's by a second code, as one is here."}, "notes": ["Charges from +1 to −1 were calculated, in a supercell of 60 atoms whose images lie 10.9 Å apart. There, at one mean-value k-point, away from Γ, VASP relaxed eight defect structures with PBEsol, and then, with r²SCAN, the best at each charge that the defect held. A relaxation stops, often at its first step in the second functional, once it is predicted to gain under 4 meV more in the first or 8 meV in the second, and that gain is counted. One that runs out of steps may have up to 50 meV left. The size correction (after Kumagai and Oba) uses a static permittivity of 8.0 to 10.2 by axis.", "The remaining notes are on the crystal's structure and ground state.", "In a wide-gap oxide of Ti, V, Nb, Ta, Mo or W, the gap in r²SCAN is typically 0 to 15% below the measured edge of absorption, by our tests."], "caution": "Some of these results are doubtful; see the notes after them.", "structure": {"origin_choice": 2, "cell": {"a": 5.616, "c": 12.758}, "sites": [["Ba", "4a", 0, 0.25, 0.125], ["Mo", "4b", 0, 0.25, 0.625], ["O", "16f", 0.1208, 0.0177, 0.7025]], "relaxed_in": "r²SCAN", "starting_structure": "a measured one from the Crystallography Open Database"}, "values": {"host_band_gap_eV": 5.58, "stable_charges": [1, 0, -1], "transition_levels": [{"charges": "+1/0", "above_valence_band_eV": 3.9, "below_conduction_band_eV": 1.68}, {"charges": "0/-1", "above_valence_band_eV": 5.18, "below_conduction_band_eV": 0.41}]}, "ground_state": {"method": "r²SCAN", "program": "our DFT code", "energy_above_hull_meV_per_atom": 0, "magnetic_order": "none"}, "notes_on_the_results": {"notes": ["VASP then ran HSE06 on three of the defect's structures and on the perfect cell, with the atoms held. Those are the states that were stable in r²SCAN or might become so, and the hybrid hasn't tested any other charge. The valence-band top is the perfect cell's highest level, moved by r²SCAN's step from its k-point to the true top, and the gap of 5.6 eV is HSE06's by our DFT code.", "As the Fermi level rises through the gap, the defect's charge goes from +1 to 0, then −1. (+1/0) lies 3.90 eV above the valence-band top and 1.68 eV below the conduction-band bottom. (0/−1) lies 5.18 eV above the valence-band top and 0.41 eV below the conduction-band bottom.", "Counting from the valence-band top, the study from r²SCAN's energies, in the same gap, has (+1/0) at 3.98 eV; (0/−1) at 5.11 eV.", "At a charge of +1, it has 1 Mo at 1.92 Å and 2 Ba at 2.78 to 2.84 Å, where O had 1 Mo at 1.77 Å and 2 Ba at 2.75 to 2.79 Å. At a charge of 0, with one unpaired electron and 85% of the atoms' spin on one Mo, it has 1 Mo at 2.00 Å and 2 Ba at 2.67 to 2.79 Å, where O had 1 Mo at 1.77 Å and 2 Ba at 2.75 to 2.79 Å, and lies 0.4 Å off the site. At a charge of −1, with two unpaired electrons and 77% of the atoms' spin on one Mo, it has 1 Mo at 2.11 Å and 2 Ba at 2.63 to 2.69 Å, where O had 1 Mo at 1.77 Å and 2 Ba at 2.75 to 2.79 Å, and lies 0.6 Å off the site.", "Where a closed shell's last filled and first empty orbitals lay close in energy and were at least partly localised, our DFT code relaxed it in r²SCAN both without spin and as a triplet. For the charge of −1, where they lay 0.82 eV apart, the triplet was then relaxed in VASP too, and there it lies 0.11 eV higher than the closed shell. So the spin at −1 is unsure in r²SCAN. Our DFT code then ran HSE06 on both spins, each held at its own structure in r²SCAN. The higher spin's energy is VASP's for the closed shell plus our DFT code's difference, and its atoms' spins are our DFT code's, by Hirshfeld's partition. In HSE06 the triplet at −1 is 0.08 eV lower than the closed shell, and takes its place. That is too near for HSE06 to settle the spin. No state with opposed spins and no net moment was sought.", "Each charge's spin was chosen in PBEsol, unless a triplet was run as above, and at a k-point that splits degenerate levels, so a higher one may be the true one. Only the nearest neighbours are listed, so longer bonds may be left out.", "In the study in r²SCAN, the last electron at a charge of −1 is bound hardly more deeply, if at all, than one that traps itself in the perfect crystal, which gains 0.88 eV with its self-interaction avoided. So it may belong or pass to the host, and that charge may not be stable. In such a compound of Mo, HSE06's gap may be too wide as well as too narrow, and the levels' depths err with it.", "The remaining notes are on the crystal's structure and ground state.", "Learned potentials relaxed some other structures of this formula and put them higher, and DFT didn't calculate them, so one may still be lower."]}, "run_times": {"this_property": ["Our DFT code, r²SCAN single point (12 atoms, 4×4×4 k-mesh): 4 s on 4 vCPUs (AMD EPYC).", "Our DFT code, HSE06 single point with band energies (12 atoms, 32 k-points, bands at 1 k-point): 16 s on 16 vCPUs (AMD EPYC).", "Our DFT code, r²SCAN single point with band energies (12 atoms, 5×5×5 k-mesh, bands at 4 k-points): 7 s on 4 vCPUs (Intel Xeon).", "Our DFT code, r²SCAN DFPT Γ-point phonons, permittivity and Born charges with their ground state (12 atoms, 4×4×4 k-mesh, 4×4×4 k-mesh for the density and further k-points of its own for the field's response): 12 s on 16 vCPUs (AMD EPYC).", "pydefect, finite-size charge corrections, 12 runs: 2 to 3 s each on 4 vCPUs, summing to 30 s.", "Our DFT code, r²SCAN relaxation of a supercell's atoms, to compare its spins, 2 runs (60 atoms, 1 k-point): 97 s (2 steps) and 14 min (spin-polarised, 8 steps) on 4 vCPUs (Intel Xeon).", "Our DFT code, HSE06 single point of a supercell, to compare its spins, 2 runs (60 atoms, 1 k-point): 2.1 min and 11 min (spin-polarised) on 4 vCPUs (Intel Xeon).", "Its runs, timed or not, include those on the perfect crystal, and the semilocal search for the defect's structures."]}}